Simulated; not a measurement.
{"formula": "ScNb3Ru4", "space_group": "Pmmm", "property": "Mössbauer parameters", "of": {"nucleus": "99Ru"}, "method": {"name": "r²SCAN", "program": "dft", "known_error": "In our tests its isomer shifts missed 11 measured ones by 0.06 mm/s on average, of a range of 1.9."}, "notes": ["The parameters are for atoms at rest. Velocities are for the γ ray of 89.4 keV. The coupling is eQVzz, for the excited level's tabulated quadrupole moment Q of +231 mb (Stone, IAEA, INDC(NDS)-0833, 2021). A site's number counts its element's sites in the structure's order.", "The hyperfine field rests on the calculated magnetic order, leaves out its orbital and dipolar parts, which can be as large, and isn't given as a value. In our tests on two oxides, with parallel spins, it was 0.9 and 2.9 times the measured one.", "The isomer shift is against Ru metal, from the density at the nucleus by a straight line that is fitted to the measured shifts of 11 sites. Four of those are complex ions, which we calculated in salts of our own choice. We haven't compared this nucleus's calculated couplings with measured ones.", "The gradients are those of the magnetic state, whose order, uneven filling of the orbitals or slight distortion can give a site a gradient or an asymmetry that the structure's symmetry forbids.", "Where the asymmetry is near 1, the signs and Vzz's axis say little."], "caution": "The crystal's structure or ground state is in some doubt; see the notes after the results.", "values": {"sites": {"Ru1": {"isomer_shift_mm_per_s": -0.04, "quadrupole_coupling_mm_per_s": -0.19, "Vzz_1e21_V_per_m2": -2.46, "asymmetry": 0.26, "Vzz_axis": "along a", "contact_hyperfine_field_T": null}, "Ru2": {"isomer_shift_mm_per_s": 0.02, "quadrupole_coupling_mm_per_s": -0.04, "Vzz_1e21_V_per_m2": -0.46, "asymmetry": 0.71, "Vzz_axis": "along c", "contact_hyperfine_field_T": null}, "Ru3": {"isomer_shift_mm_per_s": 0.0, "quadrupole_coupling_mm_per_s": 0.1, "Vzz_1e21_V_per_m2": 1.33, "asymmetry": 0.85, "Vzz_axis": "along c", "contact_hyperfine_field_T": null}}, "mean_isomer_shift_mm_per_s": 0.0}, "structure": {"cell": {"a": 3.154, "b": 4.495, "c": 8.952}, "sites": [["Sc", "1a", 0, 0, 0], ["Nb", "1c", 0, 0, 0.5], ["Nb", "2r", 0, 0.5, 0.2496], ["Ru", "1f", 0.5, 0.5, 0], ["Ru", "1h", 0.5, 0.5, 0.5], ["Ru", "2s", 0.5, 0, 0.2551]], "relaxed_in": "r²SCAN", "starting_structure": "a calculated one from the Alexandria database"}, "ground_state": {"method": "r²SCAN", "program": "dft", "energy_above_hull_meV_per_atom": 52, "magnetic_order": "ferromagnetic", "kind_of_order_is_decided_in_this_method": false}, "notes_on_the_results": {"notes": ["At Ru1 the calculation gives a contact hyperfine field of −2.4 T, counted as positive along the crystal's net spin moment.", "At Ru2, a coarser mesh of k-points changes the quadrupole coupling by 0.01 mm/s.", "At Ru2 the calculation gives a contact hyperfine field of −2.7 T, counted as positive along the crystal's net spin moment.", "At Ru3 the calculation gives a contact hyperfine field of −0.8 T, counted as positive along the crystal's net spin moment.", "By Löwdin's projections, Ru1's d orbitals hold 7.41 electrons, and dxy + dx²−y² − (dxz + dyz)/2 − dz² is +0.01, with z along the axis of Vzz; Ru2's d orbitals hold 7.31 electrons, and dxy + dx²−y² − (dxz + dyz)/2 − dz² is +0.01, with z along the axis of Vzz; Ru3's d orbitals hold 7.36 electrons, and dxy + dx²−y² − (dxz + dyz)/2 − dz² is −0.06, with z along the axis of Vzz. These counts move charge from anions to cations, so they compare only between sites with like neighbours, and to about 0.03 electron. A positive imbalance makes Vzz more positive, but uneven p orbitals, which aren't counted, often outweigh it.", "The remaining notes are on the crystal's structure and ground state.", "The magnetic order is undecided, since the lowest states are too close to rank with confidence. DFT often gives a metal weak moments that the real one lacks, so this one's may not be real."]}, "run_times": {"this_property": ["r²SCAN single point with electric field gradients, 2 runs (8 atoms, spin-polarised): 48 s (1,400 k-points) and 99 s (3,136 k-points) on 16 vCPUs (AMD EPYC).", "r²SCAN single point (8 atoms, 704 k-points, spin-polarised): 39 s on 16 vCPUs (AMD EPYC).", "Together these used 50 vCPU-minutes."]}}